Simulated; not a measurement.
{"formula": "Bi3InMo2O12", "space_group": "C2/c", "property": "point defect", "of": {"defect": "F on O's site", "site": ["O", "8f", 0.0516, 0.2921, 0.5255]}, "method": {"name": "r²SCAN supercell at one k-point, searched from several starting structures in PBEsol, corrected for its size, and set against HSE06's band edges", "program": "VASP 6.6.1, with our DFT code for the band edges and the permittivity, and pydefect 0.10.1 for the correction"}, "notes": ["Only the nearest neighbours are listed, so longer bonds may be left out. In such a compound of Bi and Mo, HSE06's gap may be too wide as well as too narrow, and the levels' depths err with it. The edges' error also passes into the formation energies of charged states, and of those with a shallow or localised carrier.", "The remaining notes are on the crystal's structure and ground state.", "With spin–orbit coupling a gap in r²SCAN is usually too narrow, so it needn't be nearer the real one than the gap without."], "caution": "The crystal's structure or ground state is in some doubt; see the notes after the results.", "values": {"host_band_gap_eV": 3.96, "stable_charges": [1, 0], "further_charges_may_be_stable": true, "transition_levels": [{"charges": "+1/0", "above_valence_band_eV": 2.94, "below_conduction_band_eV": 1.02, "kind": "electron localised at the defect"}], "formation_energy_with_fermi_level_at_valence_band_top_eV": {"+1": -2.44, "0": 0.5, "-1": 4.85}, "formation_energy_with_fermi_level_in_mid_gap_eV": -0.46, "growth_for_these_energies": {"favours_the_defect": "most", "chemical_potentials_from_elements_at_0_K_eV": {"F": -3.51, "O": -2.39}, "in_equilibrium_with": ["elemental Bi", "solid In₂O₃ from the Materials Project", "solid MoO₂ from the Materials Project", "solid Bi₇O₅F₁₁ from the Materials Project"]}, "unpaired_electrons": {"+1": 0, "0": 1}, "capture_of_a_carrier": {"charge_before": 0, "captures": "hole", "zero_phonon_line_eV": 2.94, "relaxation_energy_eV": 0.81, "mean_phonon_energy_meV": 78, "huang_rhys_factor": 10.4, "classical_barrier_to_nonradiative_capture_eV": 1.39, "emission_peak_if_radiative_eV": 2.13, "emission_width_at_300_K_eV": 0.62}}, "structure": {"cell": {"a": 17.058, "b": 11.62, "c": 5.37, "beta": 104.87}, "sites": [["Bi", "4e", 0, 0.1601, 0.25], ["Bi", "8f", 0.1563, 0.3822, 0.4352], ["In", "4e", 0, 0.5937, 0.25], ["Mo", "8f", 0.1683, 0.1276, 0.9274], ["O", "8f", 0.0516, 0.2921, 0.5255], ["O", "8f", 0.0854, 0.477, 0.0869], ["O", "8f", 0.0957, 0.0428, 0.7197], ["O", "8f", 0.1159, 0.2146, 0.118], ["O", "8f", 0.2163, 0.2126, 0.7381], ["O", "8f", 0.2466, 0.045, 0.1326]], "relaxed_in": "r²SCAN", "starting_structure": "a guess, made by putting other elements into another crystal's structure, and relaxing or resizing it with learned potentials"}, "ground_state": {"method": "r²SCAN", "program": "our DFT code", "energy_above_hull_meV_per_atom": 0, "magnetic_order": "none"}, "notes_on_the_results": {"notes": ["Charges from +1 to −1 were calculated, in a supercell of 72 atoms whose images lie 10.6 Å apart. There, at one mean-value k-point, away from Γ, VASP relaxed 13 defect structures with PBEsol, and then, with r²SCAN, the best at each charge that the defect held. A relaxation stops, often at its first step in the second functional, once it is predicted to gain under 4 meV more in the first or 8 meV in the second, and that gain is counted. One that runs out of steps may have up to 50 meV left. The size correction (after Kumagai and Oba) uses a static permittivity of 21 to 27 by axis. Of three sites it is on the one that is lowest at a charge of +1, by 0.13 and 0.58 eV in PBEsol. Its other charges were started only there, and on another site its levels may differ. Of the six sites that O has, only three were calculated.", "Aligned by the mean electrostatic potential, HSE06's valence-band top lies 0.49 eV below r²SCAN's, and its conduction-band bottom 0.29 eV above r²SCAN's, whose gap is 3.18 eV with the supercell's settings. These values leave out spin–orbit coupling, which narrows the ground state's gap by 0.15 eV. Unless it is said below, a deep level stays put while those edges move, so its depth changes by that edge's shift.", "At the level (+1/0) the electron is localised on a single Mo (one with 4 O neighbours). Its energy is taken from the orbital that it fills, in the distorted cell with that orbital empty, since r²SCAN would spread it out, and moves with the conduction-band bottom from r²SCAN to HSE06. It isn't known whether the defect can turn negative, since no starting structure put a second electron into the first one's distortion.", "At a charge of +1, it has 1 In at 2.18 Å and 2 Bi at 2.41 to 2.50 Å, where O had 1 In at 2.13 Å and 2 Bi at 2.16 to 2.23 Å. At a charge of 0 the defect has the localised electron. 64% of its orbital is on one Mo, with 8% on one O nearby. The Mo's 4 bonds to O, of 1.74 to 1.80 Å, lengthen by between 0.05 and 0.07 Å.", "At a charge of −1 it or the atoms near it can rearrange, but the best such structure that was found misses being stable by 0.39 eV where it comes nearest: it has 1 In at 2.12 Å, 1 Mo at 2.42 Å and 1 O at 2.48 Å, where O had 1 In at 2.13 Å and 2 Bi at 2.16 to 2.23 Å (of which 2 Bi are now 2.73 Å away), and lies 1.1 Å off the site.", "At a charge of 0 the defect can capture a hole from the valence-band top, which frees 2.94 eV. The atoms then move, by 2.7 amu^½ Å in mass-weighted distance, and give 0.81 eV to phonons, so the emission peaks at 2.13 eV. Of that relaxation, 0.28 eV is the correction for the cell's size, mostly for the ions' polarisation beyond it. The motion and its forces are only those within the cell. By the forces that set off that motion, the phonons' mean energy is 78 meV, and so the Huang–Rhys factor is 10. That makes the band 0.59 eV wide at half its height in the cold, and 0.62 eV at 300 K. The two states' parabolas cross 1.4 eV up, which is the classical barrier to capture without light. Any error in HSE06's gap passes into these energies. Stiff modes rule the phonons' mean energy, so the Huang–Rhys factor is a lower bound. The hole is taken from its band's edge, though by this method it first traps itself in this crystal, by 0.35 eV, which would lower the zero-phonon line by as much. In our tests in GaN, this method's emission peaks were 0.15 to 0.9 eV too low.", "At a charge of −1 the extra electrons spread widely from each of the search's usual starting structures that settled in PBEsol, whose conduction band lies too low. So four distorted starting structures were relaxed again at a k-point where that band lies 0.13 eV higher. The lowest structure that kept those electrons localised was relaxed in r²SCAN at the usual k-point, and kept them there too.", "By this method an electron also traps itself in the perfect crystal, by 0.58 eV, so no more than the rest of its depth binds it to the defect.", "F₂ and O₂ are taken as no richer than at 1000 K and 1 bar, and all else is at 0 K. With the Fermi level less than 2.44 eV above the valence-band top its energy is below zero, so it would form until it had pushed the Fermi level back.", "The remaining notes are on the crystal's structure and ground state.", "The ground state's band edges weren't searched for again with spin–orbit coupling, so its gap with that may be too wide.", "Without spin–orbit coupling, a wide gap in r²SCAN of an oxide of Bi is typically within about 10% of the measured edge of absorption."], "on_the_method": {"known_error": "Twenty donors' levels were 0.15 eV from measured ones on average, but the seven deeper than 0.1 eV were 0.4 off and the worst 1.4; formation energies were 0.5 eV off for Schottky and Frenkel pairs, nearly all in halides, and a like calculation of neutral oxygen vacancies was 0.8 eV off."}}, "run_times": {"this_property": ["Our DFT code, r²SCAN single point (36 atoms, 24 k-points): 15 s on 4 vCPUs (AMD EPYC).", "Our DFT code, r²SCAN single point (36 atoms, 105 k-points): 13 s on 16 vCPUs (AMD EPYC).", "Our DFT code, HSE06 single point with band energies (36 atoms, 12 k-points, bands at 4 k-points): 4.5 min on 16 vCPUs (Intel Xeon).", "Our DFT code, r²SCAN single point with band energies (36 atoms, 45 k-points, bands at 4 k-points): 21 s on 16 vCPUs (Intel Xeon).", "Our DFT code, r²SCAN DFPT Γ-point phonons, permittivity and Born charges with their ground state (36 atoms, 24 k-points, further k-points of its own for the field's response): 4.0 min on 16 vCPUs (Intel Xeon).", "pydefect, finite-size charge corrections, 18 runs: 2 to 3 s each on 4 vCPUs, summing to 40 s.", "Its runs, timed or not, include those on the perfect crystal, and any on an element, but not those behind its hull of competing phases."]}}